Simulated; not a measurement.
{"formula": "SrCuMnS3", "space_group": "P2_1/m", "property": "relaxed structure and formation energy", "method": {"name": "r²SCAN", "program": "dft", "known_error": "On magnetic metals in our tests, it missed measured formation enthalpies by 0.08 eV per atom and volumes by 2% on average. Its competing phases and elements may have used any of our builds. Put on one zero, their energies agreed within 0.13 meV per atom in nine of ten, but about one magnetic run in fifty ended in another state."}, "notes": ["A learned potential took the relaxation's first steps, and DFT finished it. No distortion of lower symmetry was looked for, except any that an order of spins or orbitals brings, so the crystal may be unstable against one.", "The hull is built from a list of measured and predicted phases of these elements, in the same method. Most of those were relaxed by a learned potential and then loosely by DFT, which in a few left the potential's cell as it was.", "In our tests the cohesive energies of 22 transition metals missed by 0.4 eV per atom on average, and a compound carries its elements' errors in proportion.", "The states at the Fermi level are averaged over about 0.1 eV.", "A label such as S1 counts that element's sites, in the structure's order.", "Our list of phases has no other structure of this formula, so none was compared.", "Without a U, r²SCAN can turn an insulating sulfide or selenide with moments into a metal, as r²SCAN did GaV₄S₈ in our tests, though most such metals had no gap in HSE06 either.", "r²SCAN can give a metal moments that are too large, or that the real one lacks, and can choose the wrong order."], "structure": {"cell": {"a": 7.751, "b": 3.832, "c": 8.38, "beta": 107.5}, "sites": [["Sr", "2e", 0.2048, 0.25, 0.2433], ["Cu", "2e", 0.0861, 0.25, 0.5918], ["Mn", "2e", 0.6736, 0.25, 0.1499], ["S", "2e", 0.1076, 0.25, 0.8675], ["S", "2e", 0.5485, 0.25, 0.8556], ["S", "2e", 0.7628, 0.25, 0.4532]], "relaxed_in": "r²SCAN", "before_relaxation": {"source": "a calculated one from the Alexandria database", "space_group": "P2_1/m", "cell": {"a": 7.692, "b": 3.837, "c": 8.438, "beta": 107.66}, "sites": [["Sr", "2e", 0.2104, 0.25, 0.2468], ["Cu", "2e", 0.0893, 0.25, 0.5959], ["Mn", "2e", 0.6791, 0.25, 0.1553], ["S", "2e", 0.1086, 0.25, 0.8701], ["S", "2e", 0.5479, 0.25, 0.8608], ["S", "2e", 0.758, 0.25, 0.4541]]}}, "values": {"formation_energy_eV_per_atom": -1.231, "energy_above_hull_meV_per_atom": 63, "cohesive_energy_eV_per_atom": 4.19, "band_gap_eV": 0.0, "states_at_fermi_level_per_eV_per_atom": 0.33, "unenhanced_sommerfeld_coefficient_mJ_per_K2_per_mol_of_atoms": 0.78, "density_g_per_cm3": 4.23, "volume_Å3_per_atom": 19.78, "magnetic_order": "antiferromagnetic", "kind_of_order_is_decided_in_this_method": true, "net_moment_μB_per_formula_unit": 0.0, "dimensions_of_bonding": 3, "is_polar": false, "nearest_neighbours_Å": {"Cu–S": 2.27, "Mn–S": 2.36, "Sr–S": 2.99}, "neighbours": {"Sr": "7 S (2 at 2.99, 3 at 3.01 and 2 at 3.13 Å)", "Cu": "4 S (1 at 2.27, 2 at 2.33 and 1 at 2.42 Å) and 2 Cu at 2.57 Å [CuS₄ tetrahedron, angles 104 to 115°]", "Mn": "6 S at 2.36 to 2.59 Å [MnS₆ octahedron, angles 84 to 97°]", "S1": "1 Cu at 2.27 Å, 2 Mn at 2.59 Å and 3 Sr at 3.01 Å", "S2": "3 Mn (1 at 2.36 and 2 at 2.57 Å) and 2 Sr at 2.99 Å", "S3": "3 Cu (2 at 2.33 and 1 at 2.42 Å), 1 Mn at 2.42 Å and 2 Sr at 3.13 Å"}, "shortest_distances_of_other_pairs_Å": {"Cu–Mn": 3.07, "Sr–Cu": 3.31, "Mn–Mn": 3.63, "Sr–Sr": 3.83, "Sr–Mn": 3.94}, "lowest_mixture_of_other_formulas": [{"formula": "SrS", "space_group": "Fm-3m", "share_of_atoms": 0.333, "formation_energy_eV_per_atom": -2.464, "structure_is_from": "the Materials Project"}, {"formula": "CuMn2S4", "space_group": "Fd-3m", "share_of_atoms": 0.292, "formation_energy_eV_per_atom": -0.788, "structure_is_by_analogy": true}, {"formula": "Cu3S2", "space_group": "P-42_1m", "share_of_atoms": 0.208, "formation_energy_eV_per_atom": -0.267, "structure_is_by_analogy": true}, {"formula": "MnS", "space_group": "F-43m", "share_of_atoms": 0.167, "formation_energy_eV_per_atom": -1.12, "structure_is_from": "the Materials Project"}], "energy_above_that_mixture_meV_per_atom": 63}, "notes_on_the_results": {"notes": ["Through its 7 S, Sr shares faces with 2 Sr, edges with 2 Sr, 3 Cu and 4 Mn, and corners with 3 Cu and 6 Mn. Through its 4 S, Cu shares edges with 3 Sr, 2 Cu and 2 Mn, and corners with 3 Sr, 2 Cu (Cu–S–Cu 110°) and 1 Mn. Through its 6 S, Mn shares edges with 4 Sr, 2 Cu and 4 Mn, and corners with 6 Sr and 1 Cu.", "The formation energy is relative to fcc Sr (ferromagnetic in r²SCAN, unlike the real metal; the moments lower that metal by about 8 meV per Sr atom), fcc Cu, antiferromagnetic δ-Mn (lower in r²SCAN than its usual form) and orthorhombic S₈.", "The MnS in the mixture lies 45 meV per atom below its usual form, which is in space group Fm-3m (COD 9008675)."]}, "run_times": {"relaxation_and_ground_state": ["The learned potential PET-OMat, first guess at the structure, which DFT may not use (12 atoms): 7 s on 4 vCPUs (Intel Xeon).", "r²SCAN single point (12 atoms, 36 k-points, spin-polarised): 13 s on 4 vCPUs (AMD EPYC).", "r²SCAN single point, 15 runs (spin-polarised): from 8 s (12 atoms, 192 k-points, light settings) to 76 s (48 atoms, 60 k-points, light settings) on 16 vCPUs (AMD EPYC), summing to 5.8 min.", "r²SCAN relaxation, 2 runs (12 atoms, spin-polarised): 24 s (168 k-points, 6 steps) and 27 s (160 k-points, 5 steps) on 16 vCPUs (AMD EPYC).", "r²SCAN single point with band energies (12 atoms, 378 k-points, bands at 286 k-points, spin-polarised): 81 s on 16 vCPUs (AMD EPYC).", "Together these used 2.2 vCPU-hours."]}}